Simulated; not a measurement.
{"formula": "Ca3(AsO4)2", "space_group": "R-3m", "property": "Seebeck coefficient against doping and temperature", "of": {"carriers": "electrons"}, "method": {"name": "Boltzmann equation at a constant relaxation time, on HSE06's bands with spin–orbit coupling, as our own script fitted them to its levels and r²SCAN's", "program": "The DFT code and BoltzTraP2 26.3.1", "known_error": "In our only tests with gaps over 1 eV in r²SCAN, on three oxides and TiCoSb, whose gaps reach 2.2 eV, it fell short of all 14 measured coefficients, typically by a third."}, "notes": ["BoltzTraP2 interpolated the bands from 98 k-points that symmetry leaves distinct, and misses further points near the edges by about 1 meV.", "Each mass is that of one parabolic band with as many electrons and the same conductivity or Seebeck coefficient.", "The values without an axis are for grains of all orientations side by side.", "While one sign of carrier conducts, the coefficient depends on how the relaxation time changes with energy, and not on its length. The second set of values has scattering in proportion to the density of states, which in doped crystals missed measurements by more, nearly always falling short, and sometimes had the wrong sign.", "The highest power factor is sought among the dopings of 10¹⁷ to 10²¹ per cm³ that give the coefficient the carriers' own sign, and leave the Fermi level within 0.5 eV of the gap.", "Doping only moves the Fermi level in the static crystal's bands, which is crude at 10²¹ per cm³. Phonon drag and polarons are left out, and whether the crystal can be so doped or so heated isn't calculated.", "The remaining notes are on the crystal's structure and ground state.", "The gap in r²SCAN is typically 20 to 30% too narrow, by our tests."], "caution": "Some of these results are doubtful; see the notes after them.", "values": {"net_doping_per_cm3": [1e+18, 1e+19, 1e+20, 1e+21], "seebeck_coefficient_microvolt_per_K": {"300 K": [-384, -194, -60, null], "600 K": [-474, -279, -111, null], "900 K": [-528, -332, -151, null]}, "seebeck_coefficient_with_scattering_by_density_of_states_microvolt_per_K": {"300 K": [-336, -153, -37, null], "600 K": [-424, -232, -75, null], "900 K": [-476, -281, -108, null]}, "seebeck_coefficient_by_axis_microvolt_per_K": {"a": {"300 K": [-384, -195, -60, null], "600 K": [-474, -279, -111, null], "900 K": [-528, -332, -152, null]}, "c": {"300 K": [-382, -194, -60, null], "600 K": [-474, -279, -111, null], "900 K": [-528, -331, -151, null]}}, "conductivity_over_relaxation_time_1e18_per_ohm_m_s": {"300 K": [0.065, 0.65, 6.1, null], "600 K": [0.063, 0.63, 6.0, null], "900 K": [0.061, 0.6, 5.8, null]}, "conductivity_over_relaxation_time_by_axis_1e18_per_ohm_m_s": {"a": {"300 K": [0.068, 0.68, 6.4, null], "600 K": [0.066, 0.66, 6.3, null], "900 K": [0.064, 0.64, 6.1, null]}, "c": {"300 K": [0.059, 0.58, 5.4, null], "600 K": [0.056, 0.56, 5.3, null], "900 K": [0.054, 0.54, 5.2, null]}}, "fermi_level_above_the_conduction_band_bottom_eV": {"300 K": [-0.05, 0.02, 0.17, null], "600 K": [-0.16, -0.03, 0.16, null], "900 K": [-0.28, -0.1, 0.14, null]}, "conductivity_mass_in_electron_masses": {"300 K": [0.43, 0.44, 0.46, null], "600 K": [0.45, 0.45, 0.47, null], "900 K": [0.46, 0.47, 0.48, null]}, "seebeck_mass_in_electron_masses": {"300 K": [0.43, 0.42, 0.44, null], "600 K": [0.43, 0.43, 0.44, null], "900 K": [0.44, 0.44, 0.44, null]}, "highest_power_factor_over_relaxation_time_1e10_W_per_m_K2_s": {"300 K": 2.7, "600 K": 7.5, "900 K": 13}, "doping_at_that_power_factor_per_cm3": {"300 K": 3e+19, "600 K": 7e+19, "900 K": 1e+20}, "seebeck_coefficient_at_that_power_factor_microvolt_per_K": {"300 K": -129, "600 K": -132, "900 K": -136}, "gap_of_these_bands_eV": 6.14}, "structure": {"cell": {"a": 5.479, "c": 18.813}, "sites": [["Ca", "3a", 0, 0, 0], ["Ca", "6c", 0, 0, 0.1986], ["As", "6c", 0, 0, 0.4044], ["O", "6c", 0, 0, 0.3158], ["O", "18h", 0.1649, 0.8351, 0.1003]], "relaxed_in": "r²SCAN", "starting_structure": "a guess, made by putting other elements into another crystal's structure, and relaxing or resizing it with learned potentials"}, "ground_state": {"method": "r²SCAN", "program": "dft", "energy_above_hull_meV_per_atom": 24, "magnetic_order": "none"}, "notes_on_the_results": {"notes": ["The bands are r²SCAN's, corrected by a fit to HSE06's own levels at 37 k-points. Near the edges the fit misses a point that is left out of it by about 4 meV, on average.", "The bands have a gap of 6.14 eV, against a gap of 5.03 eV in r²SCAN with spin–orbit coupling.", "Within 0.3 eV of their bottom, the conduction bands have minima at Γ (one valley).", "A null Seebeck coefficient at one doping is where the Fermi level would lie over 0.5 eV beyond the gap, which wasn't calculated.", "The remaining notes are on the crystal's structure and ground state.", "The crystal lies 24 meV per atom above another structure of this formula, one from the Materials Project in space group R3."]}, "run_times": {"this_property": ["r²SCAN+SOC single point with band energies, 4 runs (13 atoms, 108 k-points): from 9 s (bands at 5 k-points) to 29 s (bands at 81 k-points) on 16 vCPUs (Intel Xeon), summing to 63 s.", "Gaussian-process model of a hybrid's correction to the bands, 3 runs: 1 s each on 4 vCPUs (AMD EPYC), summing to 3 s.", "HSE06+SOC single point with band energies, 2 runs (13 atoms, 25 k-points, light settings): 2.0 min (bands at 14 k-points) and 2.2 min (bands at 18 k-points) on 16 vCPUs (Intel Xeon).", "BoltzTraP2, band interpolation and Boltzmann transport (13 atoms, 10 bands, 98 irreducible k-points): 4 s on 4 vCPUs (AMD EPYC).", "BoltzTraP2, band interpolation and search for valleys (13 atoms, 10 bands, 98 irreducible k-points): 2 s on 4 vCPUs (AMD EPYC).", "Together these used 85 vCPU-minutes."]}}